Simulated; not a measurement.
{"property": "formation energy and charge levels of a defect in a 2D semiconductor or insulator", "host": "monolayer WS₂ (2H)", "formula": "WS2", "defect": "a vacancy on a site of W beside a vacancy on a site of S", "symbol": "v_W–v_S", "series": ["Atoms on a site of W, beside a vacancy on a site of S, in monolayer WS₂, with what is put in changing", "Monolayers with a vacancy on the site of a cation beside a vacancy on the site of an anion, with the host changing"], "method": "Plane-wave PAW DFT in our DFT code, on a free-standing monolayer that repeats only in its plane, with no symmetry and no vibrations. r²SCAN+rVV10 made 93 rough relaxations in a cell of 48 sites at one k-point, from different sites, remade bonds, random moves and net spins, and from the lowest neutral shapes among 120 relaxations in the learned potential PET-MAD and in another. r²SCAN+rVV10 relaxed the lowest few at each charge in the main cell of 108 sites at Γ, and HSE06, which has no dispersion here, relaxed the lowest few of those, and each charge's shape at the next. r²SCAN+rVV10 also tried HSE06's lowest. rev-vdW-DF2 relaxed only r²SCAN+rVV10's lowest, or failing that HSE06's. Each of these three functionals has its own lattice, which is held. Forces were brought under 0.025 eV/Å. The charges from −2 to +2 were tried. The screened hybrid is a single point on HSE06's structure. It is r²SCAN with a share of exact exchange that follows the sheet's calculated screening, from 7% at short range to 100% at long range. Spin–orbit coupling is only in the values that name it, which are single points with any moment along the normal. Each listed charge's lowest state in the main cell was tested by our DFT code's search for lower electronic states. A charged cell is corrected to a lone defect by our own form of the dielectric-slab correction (after Komsa and others, Phys. Rev. X 4, 031044), with r²SCAN+rVV10's static polarisabilities and the far atoms' potentials.", "lab_check_and_known_error": "This kind missed its lab check for levels, sites and ionisation energies, and passed it for the type of doping. The levels were measured by tunnelling in Mo and W dichalcogenides on substrates, while these sheets are free, and are themselves uncertain by 0.1 to 0.35 eV. With spin–orbit shifts added, HSE06's one-electron levels missed 21 measured depths by 0.30 eV on average (14% of the gap, against a mark of 10%), mostly by being shallower, and ordered 87% of clearly different pairs rightly. Its charge transition levels missed 12 by 0.29 eV (15%), the screened hybrid's by 0.27 (14%), and both ordered only 55% rightly. HSE06 had the measured type of doping in 24 of 26 cases, and the site, shape or spin in 10 of 14, some of them measured on thicker crystals, and two hosts' ionisation energies missed by 3% on average. Before doubtful measurements were set aside those were 25 of 29, 10 of 15 and, for three hosts, 6%. No formation energy was checked against a measurement. In r²SCAN+rVV10, and mostly in Mo and W dichalcogenides, a cell about twice as large moved formation energies and levels by 0.02 eV on average (under 1% of the mean energy or gap), though a shallow carrier's can move by 0.2. In that functional VASP repeated 49 formation energies to 0.02 eV on average (0.7% of their mean size), and 99 levels to under 0.01 eV (0.3% of the gap). In 59 cases from across this kind, a search with three times the starts found an HSE06 state that was over 0.1 eV lower (4% of a typical gap) at 10 of 195 charges, by up to 0.85 eV, though at none in a Mo or W dichalcogenide.", "definitions": "A defect counts as named while its guests stay near their sites and no other atom leaves its own by most of a bond. Other defects of the same atoms, such as swaps, weren't searched in full. Charge transition levels are thermodynamic, between the lowest shapes and spins found at each charge, and include the weakly screened energy of charging a sheet in vacuum. Of the band gaps, only the screened hybrid's and G₀W₀'s have that energy too, so a level just beyond another method's edge (a negative depth) can be inside a free sheet's gap. The screened hybrid's depths can be a few tenths of an eV too large, as its gap is mostly wider than G₀W₀'s and lacks spin–orbit coupling. A substrate or a dielectric would narrow the gap, and make donors and acceptors shallower. A carrier spreads over the cell if its mean weight on the outer half of the atoms is over 60% of that on all. A charge that is only such a carrier isn't counted, and a method that doesn't hold a charge has no value for its levels. A defect that is positive at mid-gap acts as a donor, and one that is negative as an acceptor, while a neutral one may still be a deep trap. There two charges are given where a level lies within 0.1 eV, and a neutral defect's spread carrier counts as given up. The screening length is 2π times the in-plane polarisability. One-electron levels are Kohn–Sham eigenvalues above that method's valence band, aligned by the far atoms with no charge correction. They're among the ten bands on either side of the last filled one, less those that spread over the cell. Without spin or spin–orbit coupling each holds two electrons. HSE06's solid reservoirs have r²SCAN+rVV10's cells, which are scaled to its own minimum unless they hold layers, chains or molecules. In a limit that is rich in one of the host's elements, the monolayer sets the other's, and no further compound is considered. A method in which the monolayer is unstable against its elements has no such limits. Heights count from the bent sheet, and nearest atoms are in Å from the defect's middle, with z along the normal. Moments are Hirshfeld's. A small v is a vacancy.", "notes": ["In HSE06 the level to the charge +2 lies well inside the valence band, and isn't listed.", "In HSE06 the charge -2 is stable over less than 0.15 eV, which is within the method's error."], "host_values": {"lattice_constants_Å": {"HSE06": [3.159], "r²SCAN+rVV10": [3.17], "rev-vdW-DF2": [3.173]}, "bonds_in_HSE06_Å": {"W–S": [2.4]}, "band_gap_eV": {"HSE06": 2.36, "screened hybrid": 2.93, "r²SCAN+rVV10": 1.97, "rev-vdW-DF2": 1.86, "r²SCAN+rVV10 with spin–orbit coupling": 1.71, "G₀W₀ from r²SCAN, on HSE06's structure": 2.7}, "valence_band_from_the_vacuum_eV": {"HSE06": -6.11, "screened hybrid": -6.43, "r²SCAN+rVV10": -5.95, "rev-vdW-DF2": -5.93, "r²SCAN+rVV10 with spin–orbit coupling": -5.72}, "static_screening_length_in_r²SCAN+rVV10_Å": 37.7, "formation_energy_eV_per_formula_unit": {"HSE06": -2.74, "r²SCAN+rVV10": -2.55, "rev-vdW-DF2": -2.49}}, "formation_energy_when_neutral_eV": {"from bcc W and α-S": {"HSE06": 8.36, "r²SCAN+rVV10": 7.84, "rev-vdW-DF2": 7.56}, "W-rich": {"HSE06": 6.99, "r²SCAN+rVV10": 6.57, "rev-vdW-DF2": 6.31}, "S-rich": {"HSE06": 5.62, "r²SCAN+rVV10": 5.29, "rev-vdW-DF2": 5.06}}, "energy_to_part_it_into_its_two_neutral_defects_eV": {"HSE06": 2.14, "r²SCAN+rVV10": 2.03, "rev-vdW-DF2": 1.87}, "charge_with_the_Fermi_level_at_mid_gap": {"HSE06": "0", "screened hybrid": "0", "r²SCAN+rVV10": "0", "rev-vdW-DF2": "0"}, "charges_stable_within_the_gap": {"HSE06": [0, -1, -2], "screened hybrid": [1, 0, -1, -2]}, "charge_transition_levels": [{"transition": "(+1/0)", "from_the_vacuum_eV": {"HSE06": -6.22, "screened hybrid": -6.2, "r²SCAN+rVV10": -6.17, "rev-vdW-DF2": -6.18, "r²SCAN+rVV10 with spin–orbit coupling": -6.14}, "above_the_valence_band_eV": {"HSE06": -0.1, "screened hybrid": 0.23, "r²SCAN+rVV10": -0.21, "rev-vdW-DF2": -0.25, "r²SCAN+rVV10 with spin–orbit coupling": -0.42}, "below_the_conduction_band_eV": {"HSE06": 2.47, "screened hybrid": 2.7, "r²SCAN+rVV10": 2.19, "rev-vdW-DF2": 2.12, "r²SCAN+rVV10 with spin–orbit coupling": 2.13}}, {"transition": "(0/-1)", "from_the_vacuum_eV": {"HSE06": -4.72, "screened hybrid": -4.73, "r²SCAN+rVV10": -4.71, "rev-vdW-DF2": -4.75, "r²SCAN+rVV10 with spin–orbit coupling": -4.69}, "above_the_valence_band_eV": {"HSE06": 1.39, "screened hybrid": 1.7, "r²SCAN+rVV10": 1.24, "rev-vdW-DF2": 1.18, "r²SCAN+rVV10 with spin–orbit coupling": 1.03}, "below_the_conduction_band_eV": {"HSE06": 0.97, "screened hybrid": 1.22, "r²SCAN+rVV10": 0.74, "rev-vdW-DF2": 0.68, "r²SCAN+rVV10 with spin–orbit coupling": 0.68}}, {"transition": "(-1/-2)", "from_the_vacuum_eV": {"HSE06": -3.8, "screened hybrid": -3.81, "r²SCAN+rVV10": -3.79, "rev-vdW-DF2": -3.88, "r²SCAN+rVV10 with spin–orbit coupling": -3.79}, "above_the_valence_band_eV": {"HSE06": 2.31, "screened hybrid": 2.62, "r²SCAN+rVV10": 2.16, "rev-vdW-DF2": 2.05, "r²SCAN+rVV10 with spin–orbit coupling": 1.93}, "below_the_conduction_band_eV": {"HSE06": 0.05, "screened hybrid": 0.31, "r²SCAN+rVV10": -0.19, "rev-vdW-DF2": -0.19, "r²SCAN+rVV10 with spin–orbit coupling": -0.22}}], "agreement_of_the_methods": "HSE06, r²SCAN+rVV10 and rev-vdW-DF2 agree on the sign of the formation energy from the elements, and span 0.80 eV, or 10% of the largest. HSE06, screened hybrid, r²SCAN+rVV10 and rev-vdW-DF2 agree on its charge at mid-gap. From the vacuum, the 4 functionals' (+1/0) levels span 0.05 eV, or 2% of HSE06's gap. From the vacuum, the 4 functionals' (0/-1) levels span 0.04 eV, or 2% of HSE06's gap. From the vacuum, the 4 functionals' (-1/-2) levels span 0.09 eV, or 4% of HSE06's gap.", "states": [{"charge": 1, "method": "HSE06", "net_spin_μB": 1, "structure": "One S lies 1.14 Å sideways from a site of W, with 2 W at 2.27 Å. From it, that site's other neighbours are 4 S at 3.05 Å. A site of S is empty, and around it W–W is 2.98 Å, against 3.16 Å in the perfect sheet. A site of S is empty, and around it W–W is 2.98 Å, against 3.16 Å in the perfect sheet.", "largest_moments_μB": ["S 0.25", "S 0.25", "S 0.25", "S 0.24"], "Bader_charges_e": ["S -0.71"], "one_electron_levels_in_the_gap_eV": {"HSE06": ["1.04: up, empty, 62% on W, 38% on S", "1.26: up, empty, 63% on W, 37% on S", "2.04: up, empty, 67% on W, 33% on S", "2.12: up, empty, 52% on S, 48% on W", "2.31: up, empty, 63% on W, 37% on S", "0.52: down, empty, 94% on S, 6% on W", "1.06: down, empty, 60% on W, 40% on S", "1.28: down, empty, 63% on W, 37% on S", "2.03: down, empty, 66% on W, 34% on S", "2.14: down, empty, 54% on S, 46% on W"], "r²SCAN+rVV10 with spin–orbit coupling": ["0.48: empty", "0.53: empty", "0.70 (×2): empty", "1.28 (×2): empty", "1.45 (×2): empty", "1.55 (×2): empty", "1.68: empty"]}, "charge_correction_eV": 0.76, "nearest_atoms": ["S 0.00 -0.06 -0.01", "W -1.49 1.66 0.00", "W 1.49 1.66 0.00", "S 1.61 -2.15 1.50", "S -1.61 -2.15 -1.51", "S -1.62 -2.15 1.51", "S 1.62 -2.15 -1.52", "S 3.07 0.63 1.52", "S -3.07 0.63 1.53", "S 3.07 0.63 -1.53", "S -3.07 0.63 -1.53", "S -1.57 3.37 1.59", "S -1.57 3.37 -1.59", "S 1.57 3.37 1.59", "S 1.57 3.37 -1.60", "W 3.19 -1.22 -0.01", "W -3.19 -1.22 0.00", "W 1.67 -3.95 0.00", "W -1.67 -3.95 0.00"], "next_states_found": [{"higher_by_eV": {"HSE06": 0.12}, "net_spin_μB": 1, "structure": "A site of W is empty, and around it S–S is 3.09 (×2), 3.12 (×2), 3.21 and 3.43 Å, against 3.12 and 3.16 Å in the perfect sheet. A site of S is empty, and around it W–W is 3.13 Å, against 3.16 Å in the perfect sheet. The two sites are 2.40 Å apart."}, {"higher_by_eV": {"HSE06": 0.29}, "net_spin_μB": 3, "structure": "A site of W is empty, and around it S–S is 3.02 (×2), 3.06 (×2), 3.14 and 3.28 Å, against 3.12 and 3.16 Å in the perfect sheet. A site of S is empty, and around it W–W is 3.18 Å, against 3.16 Å in the perfect sheet. The two sites are 2.40 Å apart."}]}, {"charge": 0, "method": "HSE06", "net_spin_μB": 0, "structure": "One S lies 1.09 Å sideways from a site of W, with 2 W at 2.28 Å. From it, that site's other neighbours are 4 S at 3.07 Å. A site of S is empty, and around it W–W is 2.94 Å, against 3.16 Å in the perfect sheet. A site of S is empty, and around it W–W is 2.94 Å, against 3.16 Å in the perfect sheet.", "Bader_charges_e": ["S -0.67"], "one_electron_levels_in_the_gap_eV": {"HSE06": ["0.05: filled, 94% on S, 6% on W", "1.31: empty, 61% on W, 39% on S", "1.41: empty, 63% on W, 37% on S", "2.17: empty, 66% on W, 34% on S", "2.21: empty, 54% on S, 46% on W"], "r²SCAN+rVV10 with spin–orbit coupling": ["0.74 (×2): empty", "0.81 (×2): empty", "1.41 (×2): empty", "1.54 (×2): empty"]}, "nearest_atoms": ["S 0.00 -0.09 0.00", "W 1.47 1.65 0.00", "W -1.47 1.65 0.00", "S 1.68 -2.14 1.55", "S -1.68 -2.14 -1.55", "S 1.68 -2.14 -1.56", "S -1.68 -2.14 1.56", "S -3.06 0.63 -1.52", "S 3.07 0.63 -1.53", "S -3.07 0.63 1.53", "S 3.07 0.63 1.52", "S -1.56 3.37 1.59", "S -1.56 3.37 -1.59", "S 1.57 3.37 1.59", "S 1.57 3.37 -1.59", "W 1.68 -3.89 0.00", "W -1.68 -3.89 0.00", "W 3.20 -1.22 0.00", "W -3.20 -1.22 0.00"], "next_states_found": [{"higher_by_eV": {"HSE06": 0.4}, "net_spin_μB": 2, "structure": "A site of W is empty, and around it S–S is 3.06, 3.09, 3.12 (×2), 3.27 and 3.44 Å, against 3.12 and 3.16 Å in the perfect sheet. A site of S is empty, and around it W–W is 3.17 Å, against 3.16 Å in the perfect sheet. The two sites are 2.40 Å apart."}]}, {"charge": -1, "method": "HSE06", "net_spin_μB": 1, "structure": "One S lies 1.10 Å sideways from a site of W, with 2 W at 2.27 Å. From it, that site's other neighbours are 4 S at 3.06 Å. A site of S is empty, and around it W–W is 3.15 Å, against 3.16 Å in the perfect sheet. A site of S is empty, and around it W–W is 3.15 Å, against 3.16 Å in the perfect sheet.", "largest_moments_μB": ["W 0.35", "W 0.34"], "Bader_charges_e": ["S -0.71"], "one_electron_levels_in_the_gap_eV": {"HSE06": ["0.13 (×2): up, filled, 66% on S, 34% on W", "0.70: up, filled, 63% on W, 37% on S", "1.58: up, empty, 57% on W, 43% on S", "2.07: up, empty, 66% on W, 34% on S", "0.19: down, filled, 94% on S, 6% on W", "0.39: down, filled, 63% on W, 37% on S", "1.51: down, empty, 63% on W, 37% on S", "1.63: down, empty, 56% on W, 44% on S", "2.26: down, empty, 66% on W, 34% on S"], "r²SCAN+rVV10 with spin–orbit coupling": ["0.04: filled", "0.08: filled", "0.15: filled", "0.57: filled", "0.95: empty", "0.98: empty", "1.04: empty", "1.34: empty", "1.50: empty"]}, "charge_correction_eV": 0.79, "nearest_atoms": ["S 0.00 -0.09 0.00", "W -1.57 1.55 0.00", "W 1.58 1.55 0.00", "S 1.68 -2.12 1.54", "S -1.68 -2.12 -1.55", "S 1.68 -2.12 -1.55", "S -1.69 -2.12 1.55", "S -1.58 3.33 1.57", "S -1.58 3.33 -1.57", "S 1.58 3.33 1.57", "S 1.58 3.33 -1.57", "S -3.13 0.63 1.55", "S -3.13 0.63 -1.55", "S 3.13 0.63 1.55", "S 3.13 0.63 -1.56", "W 1.68 -3.87 0.00", "W -1.68 -3.87 0.00", "W 3.22 -1.19 0.00", "W -3.23 -1.20 0.00"], "next_states_found": [{"higher_by_eV": {"HSE06": 0.04}, "net_spin_μB": 1, "structure": "A site of W is empty, and around it S–S is 3.02 (×2), 3.10 (×2), 3.23 and 3.44 Å, against 3.12 and 3.16 Å in the perfect sheet. A site of S is empty, and around it W–W is 3.09 Å, against 3.16 Å in the perfect sheet. The two sites are 2.40 Å apart."}, {"higher_by_eV": {"HSE06": 0.37}, "net_spin_μB": 3, "structure": "A site of W is empty, and around it S–S is 2.99, 3.01 (×3), 3.03 and 3.19 Å, against 3.12 and 3.16 Å in the perfect sheet. A site of S is empty, and around it W–W is 3.06 Å, against 3.16 Å in the perfect sheet. The two sites are 2.40 Å apart."}]}, {"charge": -2, "method": "HSE06", "net_spin_μB": 0, "structure": "A site of W is empty, and around it S–S is 3.00 (×2), 3.09 (×2), 3.26 and 3.44 Å, against 3.12 and 3.16 Å in the perfect sheet. A site of S is empty, and around it W–W is 3.16 Å, against 3.16 Å in the perfect sheet. The two sites are 2.40 Å apart.", "one_electron_levels_in_the_gap_eV": {"HSE06": ["0.09: filled, 62% on S, 38% on W", "0.41: filled, 92% on S, 8% on W", "0.47: filled, 60% on W, 40% on S", "0.93: filled, 59% on W, 41% on S", "1.79: empty, 54% on W, 46% on S"], "r²SCAN+rVV10 with spin–orbit coupling": ["0.30 (×4): filled", "0.72 (×2): filled", "1.18 (×2): empty", "1.70 (×2): empty"]}, "charge_correction_eV": 3.18, "nearest_atoms": ["S 0.00 0.50 -1.03", "S 1.63 -1.81 1.45", "S -1.63 -1.81 1.45", "W -1.58 1.81 -0.07", "W 1.58 1.80 -0.07", "S -1.72 -1.89 -1.63", "S 1.72 -1.89 -1.64", "S 1.55 3.59 1.54", "S -1.55 3.59 1.54", "S 3.11 0.90 1.53", "S -3.11 0.90 1.53", "W -1.71 -3.58 -0.05", "W 1.71 -3.58 -0.05", "W -3.22 -0.89 -0.06", "W 3.22 -0.89 -0.06"], "next_states_found": [{"higher_by_eV": {"HSE06": 0.11}, "net_spin_μB": 2, "structure": "One S lies 1.13 Å sideways from a site of W, with 2 W at 2.26 Å. From it, that site's other neighbours are 4 S at 3.06 Å. A site of S is empty, and around it W–W is 3.08 Å, against 3.16 Å in the perfect sheet. A site of S is empty, and around it W–W is 3.08 Å, against 3.16 Å in the perfect sheet."}, {"higher_by_eV": {"HSE06": 0.18}, "net_spin_μB": 0, "structure": "One S lies 1.12 Å sideways from a site of W, with 2 W at 2.26 Å. From it, that site's other neighbours are 4 S at 3.06 Å. A site of S is empty, and around it W–W is 3.06 Å, against 3.16 Å in the perfect sheet. A site of S is empty, and around it W–W is 3.06 Å, against 3.16 Å in the perfect sheet. Its moments are opposed (a broken-symmetry state), so this isn't a true gap between multiplets."}]}], "lowest_neutral_shapes_of_the_search": [{"method": "r²SCAN+rVV10, roughly, in the small cell", "above_the_lowest_eV": 0.0, "net_spin_μB": 0, "structure": "One S lies 1.10 Å sideways from a site of W, with 2 W at 2.29 Å. From it, that site's other neighbours are 4 S at 3.06 Å. A site of S is empty, and around it W–W is 3.02 Å, against 3.17 Å in the perfect sheet. A site of S is empty, and around it W–W is 3.02 Å, against 3.17 Å in the perfect sheet."}, {"method": "r²SCAN+rVV10, roughly, in the small cell", "above_the_lowest_eV": 0.89, "net_spin_μB": 4, "structure": "A site of W is empty, and around it S–S is 3.04 (×2), 3.07 (×3) and 3.21 Å, against 3.13 and 3.17 Å in the perfect sheet. A site of S is empty, and around it W–W is 3.16 Å, against 3.17 Å in the perfect sheet. The two sites are 2.41 Å apart."}, {"method": "r²SCAN+rVV10, roughly, in the small cell", "above_the_lowest_eV": 1.18, "net_spin_μB": 0, "structure": "One S lies 1.00 Å sideways from a site of W, with 1 S at 2.06 Å and 2 W at 2.40 and 2.43 Å. From it, that site's other neighbours are 3 S at 2.84, 2.89 and 3.01 Å. A site of S is empty, and around it W–W is 3.12 Å, against 3.17 Å in the perfect sheet. A site of S is empty, and around it W–W is 3.02 Å, against 3.17 Å in the perfect sheet."}, {"method": "r²SCAN+rVV10, roughly, in the small cell", "above_the_lowest_eV": 1.18, "net_spin_μB": 0, "structure": "One S lies 0.37 Å along the normal and 1.14 Å sideways from a site of W, with 1 S at 2.07 Å and 2 W at 2.39 Å. From it, that site's other neighbours are 3 S at 2.94, 2.99 and 3.21 Å. A site of S is empty, and around it W–W is 3.12 Å, against 3.17 Å in the perfect sheet. A site of S is empty, and around it W–W is 3.30 Å, against 3.17 Å in the perfect sheet."}], "run_times": ["r²SCAN+rVV10 single point in our DFT code (48 atoms): 13 s on 4 vCPUs (AMD EPYC).", "r²SCAN+rVV10 rough relaxations of the search, up to eight in turn, in our DFT code, 21 runs (46 atoms): 30 to 745 s each on 4 vCPUs (AMD EPYC, Intel Xeon).", "relaxations with a learned potential, and not DFT (46 atoms): 17 s on one shared H100.", "relaxations with the learned potential PET-MAD, and not DFT (46 atoms): 202 s on 16 vCPUs (AMD EPYC).", "r²SCAN+rVV10 single point in our DFT code, 7 runs (106 to 108 atoms): 20 to 59 s each on 16 vCPUs (AMD EPYC).", "r²SCAN+rVV10 relaxation in our DFT code, 14 runs (106 atoms): 34 to 385 s each on 16 vCPUs (AMD EPYC, Intel Xeon).", "HSE06 single point in our DFT code (108 atoms): 15 s on one H200.", "HSE06 relaxation in our DFT code, 11 runs (106 atoms): 11 to 22 s each on one H200.", "HSE06 relaxation in our DFT code, 2 runs (106 atoms): 307 to 308 s each on 16 vCPUs (AMD EPYC, Intel Xeon).", "HSE06 search for a lower electronic state in our DFT code, 2 runs (106 atoms): 1,823 to 1,983 s each on 16 vCPUs (AMD EPYC, Intel Xeon).", "HSE06 search for a lower electronic state in our DFT code, 2 runs (106 atoms): 31 to 132 s each on one H100.", "r²SCAN+rVV10 search for a lower electronic state in our DFT code, 7 runs (106 atoms): 101 to 574 s each on 16 vCPUs (AMD EPYC, Intel Xeon).", "screened hybrid single point in our DFT code (108 atoms): 20 s on one H200.", "screened hybrid single point with a search for a lower electronic state in our DFT code (106 atoms): 81 s on one H100.", "rev-vdW-DF2 single point in our DFT code (108 atoms): 19 s on 16 vCPUs (AMD EPYC).", "rev-vdW-DF2 relaxation with a search for a lower electronic state in our DFT code, 5 runs (106 atoms): 42 to 113 s each on 16 vCPUs (AMD EPYC).", "r²SCAN+rVV10 spin–orbit single point in our DFT code (108 atoms): 9 s on one H200.", "r²SCAN+rVV10 spin–orbit single point with a search for a lower electronic state in our DFT code (106 atoms): 221 s on 32 vCPUs (AMD EPYC).", "HSE06 search for a lower electronic state in our DFT code, 3 runs (106 atoms): 33 to 55 s each on one H200.", "screened hybrid single point with a search for a lower electronic state in our DFT code, 4 runs (106 atoms): 34 to 69 s each on one H200.", "r²SCAN+rVV10 spin–orbit single point with a search for a lower electronic state in our DFT code, 4 runs (106 atoms): 13 to 25 s each on one H200."]}